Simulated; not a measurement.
{"formula": "C9H10N3O9Sm", "space_group": "P-1", "property": "orbital make-up of the electronic states", "method": {"name": "r²SCAN+rVV10, with Löwdin's projections of the states", "program": "our DFT code", "known_error": "In our tests on 61 crystals, our DFT code and VASP agreed within 0.05 eV on a centre and 1 point on a share nine times in ten, but another choice of orbitals often changes a share by 10 to 60% of itself, and typically moves a centre by 0.1 eV, or by 0.3 for an early metal's d and 0.7 for a metal's p."}, "notes": ["Our DFT code projects the states on free atoms' orbitals, made orthogonal by Löwdin's method, and our own script averages over energy, so counts and shares are approximate.", "A shell's centre is the mean energy of the middle 80% of its filled states, over all its element's atoms, and its marks are the means around their 10% and 90% points. Its count includes its share of the bonds, so a formally empty shell has one too.", "Energies are from the valence-band top, and states are counted down to −12 eV. A shell may have gaps between its marks, so its centre is a mean and needn't be a level. Weight in a distant band can pull a mark far out, and the centre too.", "The shares of the highest filled and the lowest empty state are means over any states that are degenerate with them. Those within 0.3 eV can differ, since a flatter band nearby can outweigh that state.", "The rest of the states lies in shells that aren't named, such as most elements' outer s, or in no orbital, as between the atoms. Most metals' empty p shells aren't projected on, so their neighbours' counts and shares take in part of that weight.", "The d shell of Sm is wide enough to take in part of the neighbours' states, so its weight in the filled states can be too high.", "The remaining notes are on the crystal's structure and ground state.", "Sm is calculated as trivalent, with its 4f electrons held in the core, so their moment and levels are left out. Its PAW file is pslibrary's, regenerated with an added f projector that was set by agreement with VASP.", "Sm's empty 4f level may really lie below the conduction band, and narrow the gap.", "The gap in r²SCAN+rVV10 is usually too narrow, unless a real 4f level lies inside it."], "caution": "Some of these results are doubtful; see the notes after them.", "structure": {"cell": {"a": 8.037, "b": 9.091, "c": 10.042, "alpha": 66.13, "beta": 73.1, "gamma": 81.78}, "sites": [["Sm", "2i", 0.1172, 0.4494, 0.1985], ["C", "2i", 0.0261, 0.5894, 0.4567], ["C", "2i", 0.0708, 0.7858, 0.8746], ["C", "2i", 0.185, 0.9197, 0.836], ["C", "2i", 0.2237, 0.9495, 0.9518], ["C", "2i", 0.2548, 1.01, 0.6848], ["C", "2i", 0.3329, 0.0701, 0.9201], ["C", "2i", 0.3704, 0.128, 0.6521], ["C", "2i", 0.4092, 0.1564, 0.7673], ["C", "2i", 0.4804, 0.4598, 0.9516], ["O", "2i", -0.0004, 0.7897, 0.7759], ["O", "2i", 0.0086, 0.3237, 0.4676], ["O", "2i", 0.0495, 0.6708, 0.0013], ["O", "2i", 0.0996, 0.6326, 0.3195], ["O", "2i", 0.1816, 0.9603, 0.3761], ["O", "2i", 0.1958, 0.4978, 0.7311], ["O", "2i", 0.3249, 0.431, 0.9728], ["O", "2i", 0.3401, 0.2389, 0.2814], ["O", "2i", 0.3923, 0.5701, 0.1417], ["N", "2i", 0.442, 0.6831, 0.4569], ["N", "2i", 0.4653, 0.2309, 0.5167], ["N", "2i", 0.4738, 0.7253, 0.3078], ["H", "2i", 0.09, 0.0301, 0.3344], ["H", "2i", 0.1279, 0.8566, 0.4378], ["H", "2i", 0.1637, 0.8761, 0.0682], ["H", "2i", 0.2243, 0.9867, 0.597], ["H", "2i", 0.254, 0.4598, 0.8127], ["H", "2i", 0.2779, 0.5609, 0.6376], ["H", "2i", 0.3037, 0.1271, 0.3226], ["H", "2i", 0.3585, 0.0954, 1.0087], ["H", "2i", 0.3987, 0.2449, 0.3527], ["H", "2i", 0.4152, 0.6688, 0.2639]], "relaxed_in": "r²SCAN+rVV10", "starting_structure": "a measured one from the Crystallography Open Database"}, "values": {"filled_shells": {"Sm 5d": {"electrons_per_atom": 1.2, "centre_eV": -4.16, "lower_mark_eV": -7.6, "upper_mark_eV": -1.3}, "C 2p": {"electrons_per_atom": 2.5, "centre_eV": -5.01, "lower_mark_eV": -10.1, "upper_mark_eV": -0.7}, "O 2p": {"electrons_per_atom": 4.8, "centre_eV": -3.49, "lower_mark_eV": -7.4, "upper_mark_eV": -1.0}, "N 2p": {"electrons_per_atom": 3.3, "centre_eV": -4.74, "lower_mark_eV": -10.3, "upper_mark_eV": -0.9}, "H 1s": {"electrons_per_atom": 0.5, "centre_eV": -6.35, "lower_mark_eV": -9.4, "upper_mark_eV": -3.2}}, "shares_within_0.3_eV_of_the_valence_band_top_percent": {"C 2p": 68, "N 2p": 24, "O 2p": 7, "the rest": 1}, "shares_within_0.3_eV_of_the_conduction_band_bottom_percent": {"C 2p": 50, "N 2p": 23, "O 2p": 22, "Sm 5d": 2, "the rest": 3}, "shares_of_the_highest_filled_state_percent": {"C 2p": 70, "N 2p": 25, "O 2p": 5, "the rest": 1}, "shares_of_the_lowest_empty_state_percent": {"C 2p": 48, "N 2p": 40, "O 2p": 7, "Sm 5d": 1, "the rest": 3}}, "ground_state": {"method": "r²SCAN+rVV10", "program": "our DFT code", "energy_above_hull_meV_per_atom": 159, "magnetic_order_without_4f_moments": "none"}, "notes_on_the_results": {"notes": ["What a shell has below the lowest energy that is counted, as in the 2s bands of N, O and F, is left out, so its count can be short. That limit may run through a band here, so the marks and centres of C 2p and N 2p may depend on it.", "The remaining notes are on the crystal's structure and ground state.", "Its volume ends 6% smaller than in the measured structure from which it began. The calculation leaves out thermal and zero-point expansion."]}, "run_times": {"this_property": ["Our DFT code, r²SCAN+rVV10 single point with density of states (64 atoms, 36 k-points, 392-point k-mesh for the density of states): 3.8 min on 16 vCPUs (AMD EPYC)."]}}